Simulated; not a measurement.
{"conductor": "TiAl (L10)", "space_group": "P4/mmm", "grain_boundary": "asymmetric 87° boundary (1 -1 4)/(-1 1 -1)", "series": ["Asymmetric high-angle grain boundaries in TiAl (L10)"], "method_of_the_energies": "Plane-wave PAW DFT in our DFT code, at 0 K, without vibrations or spin–orbit coupling. The periodic cell has 206 atoms, and two boundaries about 16 Å apart, which an inversion makes alike. r²SCAN relaxed its atoms (to 0.015 eV/Å, on a coarser mesh, and without the program's test for saddles) and its third vector. The energies are single points on a mesh of 20 k-points in the whole zone, in a single layer along the normal, with a Gaussian smearing of 0.15 eV extrapolated to none, and with the search for lower electronic states on. Those in PBEsol and RPBE are on r²SCAN's structures, scaled evenly to each method's own bulk volume. The plane waves fade out smoothly around 450 eV in r²SCAN, 450 eV in PBEsol and 450 eV in RPBE. The boundary's energy is the excess over the perfect crystal, strained as each grain is, on the same k-points in the plane, so that much of their error cancels.", "method_of_the_resistance": "Landauer transmission at zero bias between two semi-infinite perfect crystals, from plane-wave PAW DFT in our DFT code, in r²SCAN, PBEsol and LAK (the meta-GGA of Lebeda, Aschebrock and Kümmel), all on one structure. The junction's potential comes from a slab of 313 atoms, with about 15 Å or more of each crystal, k-points that span 38 Å or more, a Gaussian smearing of 0.1 eV and no search for lower electronic states. Each crystal's potential comes from a bulk run of its own. The plane waves fade out smoothly around 360 eV in r²SCAN, 330 eV in PBEsol and 570 eV in LAK. The conductance per area, G, is averaged over the electrons' energies at 300 K, with the atoms at rest, and is summed over 62 inequivalent k-points in r²SCAN, on a fixed mesh of 12×10. With G₁ and G₂ the perfect crystals' ballistic conductances, the specific resistance is 1/G − (1/G₁ + 1/G₂)/2, a formula that takes the arriving electrons' directions to be randomised. 1 fΩ m² is 10⁻¹⁵ Ω m². The junction is one boundary of the periodic cell, cut midway to the next on each side, and not relaxed again. The program's second, refined self-consistent run was left out.", "structure_found_by": "Learned potentials only proposed the structures. 4 independent searches, and one more from their best, made 14,947 trials on the learned NEP89 and PET-MAD-XS, many with annealing, that varied the grains' slide and the boundary's number of atoms, and exchanged unlike atoms, at the crystal's own composition. The learned PET-MAD ranked the best, and another learned potential annealed the lowest again. r²SCAN relaxed 18 candidates, and this is the lowest that ended soundly, as the relaxation's mesh ranked them. No larger repeat was tried, and the search kept the boundary to a layer about 10 Å thick.", "tests": "These tests began from our usual meshes, which have a single layer of k-points along the normal. We tested one randomly drawn high-angle boundary in each of nine conductors, in r²SCAN. Grains about 1.7 times as thick changed the energy by at most 3%. Outside MoSi2, they changed the resistance by 4% in Cu and by under 2% in the rest. In six, 18 Å of each crystal in place of 11, and a finer sum over k-points, each changed the resistance by under 1%. MoSi2's changed by 7% with a longer slab and by 2% with a finer sum. Searches twice as long, from other seeds, changed the energy by at most 1.9% for eight boundaries in elemental metals and eight in compounds, but two of their resistances by 5 and 9%. For one boundary each in CoAl, RhAl, IrAl, NiSi and NiSi2, 22 Å of each crystal in place of 15 changed the resistance by at most 0.4%, though a crystal's potential had strayed by up to 0.5 eV. On 15 ordered grain boundaries in 11 conductors, 25 Å of each crystal in the slab changed the resistance by at most 0.5%. As a second code, SIESTA with TBtrans repeated 21 of our smaller general boundaries and faults in PBEsol, on the same structures and by the same formula. Of those, 9 had guests, and all were drawn at random. Our DFT code's whole resistance differed from SIESTA's by a median 0.9%, and by at most 19%.", "lab_check": "We found no usable measurement of the resistance of a boundary or fault in such a compound. On elemental metals' clean boundaries this method missed its lab check, as in earlier studies, since real polycrystals resisted up to several times as much. These energies haven't been compared with measurements.", "geometry": {"chosen": "At random, from the boundaries with unlike planes on the two sides that fit a small periodic cell, are turned by over 15° and lie over 10° from a symmetric one. Those angles are the ordered crystal's, and not its underlying fcc lattice's. Boundaries whose cell can't have both a centre of inversion and the crystal's composition were passed over. It stands for a general boundary, but isn't a draw from a real film's.", "lower grain": {"plane": "(1 -1 4)", "along_x": "[1 -3 -1]"}, "upper grain": {"plane": "(-1 1 -1)", "along_x": "[0 -1 -1]"}, "disorientation_deg": 87, "that_smallest_equivalent_rotation's_axis_from_the_boundary's_normal_deg": 53, "largest_strain_of_either_grain_in_the_plane_percent": 0.79, "r²SCAN_lattice_constants_A": [2.812, 2.812, 4.063]}, "doubts": ["Some of these results are doubtful; see the notes after them."], "energy_J_m2": {"r²SCAN": 1.29, "PBEsol": 1.28, "RPBE": 1.16}, "resistance": {"r²SCAN": {"specific_resistance_fOhm_m2": 1.76, "conductance_per_fOhm_m2": 0.3339, "perfect_crystal's_ballistic_conductance_per_fOhm_m2": {"lower grain": 0.772, "upper grain": 0.856}, "percent_of_channels_reflected": {"lower grain": 56.7, "upper grain": 61.0}, "percent_that_must_reflect_for_want_of_a_channel_at_the_same_wavevector_of_this_cell": {"lower grain": 1.0, "upper grain": 11.0}, "change_in_the_resistance_on_every_other_k_point_percent": 0.3}, "PBEsol": {"specific_resistance_fOhm_m2": 1.69, "conductance_per_fOhm_m2": 0.3467, "perfect_crystal's_ballistic_conductance_per_fOhm_m2": {"lower grain": 0.798, "upper grain": 0.878}, "percent_of_channels_reflected": {"lower grain": 56.5, "upper grain": 60.5}, "percent_that_must_reflect_for_want_of_a_channel_at_the_same_wavevector_of_this_cell": {"lower grain": 2.0, "upper grain": 11.0}, "change_in_the_resistance_on_every_other_k_point_percent": 0.2}, "LAK": {"specific_resistance_fOhm_m2": 1.78, "conductance_per_fOhm_m2": 0.3314, "perfect_crystal's_ballistic_conductance_per_fOhm_m2": {"lower grain": 0.773, "upper grain": 0.848}, "percent_of_channels_reflected": {"lower grain": 57.1, "upper grain": 60.9}, "percent_that_must_reflect_for_want_of_a_channel_at_the_same_wavevector_of_this_cell": {"lower grain": 2.0, "upper grain": 11.0}, "change_in_the_resistance_on_every_other_k_point_percent": 0.5}}, "its_range_across_methods_as_percent_of_their_mean": 5.3, "resistivity_that_one_such_boundary_across_a_line_every_10_nm_would_add_uOhm_cm": {"r²SCAN": 17.6, "PBEsol": 16.9, "LAK": 17.8}, "resistance_over_that_of_a_wall_that_scatters_every_electron_at_random": {"r²SCAN": 1.4, "PBEsol": 1.4, "LAK": 1.4}, "copper_by_the_same_methods": {"of": "the mean of six asymmetric high-angle grain boundaries", "specific_resistance_fOhm_m2": {"r²SCAN": 0.185, "PBEsol": 0.184, "LAK": 0.19}, "this_one's_over_that": {"r²SCAN": 9.5, "PBEsol": 9.2, "LAK": 9.4}}, "another_form_of_this_boundary": {"about": "In r²SCAN, the next form, as the relaxation's mesh ranked them.", "energy_J_m2": 1.3, "specific_resistance_fOhm_m2": 1.92}, "the_boundary": {"about": "In r²SCAN, against the perfect crystal with as many atoms. An atom is disturbed if its dozen or so nearest neighbours lie, as a root mean square, over 0.28 Å from their places on either side, where one of the wrong element counts as missing.", "repeat's_area_A2": 107.2, "excess_volume_A3_per_A2": 0.24, "disturbed_atoms_per_nm2": 35.4, "thickness_of_their_layer_A": 6.8, "change_in_pairs_within_3.41_A_per_nm2": {"Al–Al": -2.8, "Al–Ti": -14.9, "Ti–Ti": 6.5}, "shortest_distances_A": {"Al–Al": {"here": 2.53, "in_the_bulk": 2.81}, "Al–Ti": {"here": 2.59, "in_the_bulk": 2.84}, "Ti–Ti": {"here": 2.46, "in_the_bulk": 2.81}}, "roomiest_hole's_distance_to_its_atoms_A": {"here": 2.2, "in_the_bulk": 1.99}}, "structure": {"repeat_in_the_plane_A": [[9.8293, 0.0, 0.0], [-4.9672, 10.9097, 0.0]], "lower_crystal": {"fills_the_heights_below_A": -0.451, "vectors_A": [[-1.6557, 3.6366, 0.0], [-8.1736, -3.6366, 0.0], [2.4508, -1.0977, 0.9023]], "atoms_A": [["Ti", 4.087, 1.818, 0.0], ["Al", 5.756, 0.377, -1.805]]}, "atoms_between_A": [["Al", -0.829, 1.814, -0.021], ["Ti", 4.092, 1.813, -0.006], ["Al", -2.484, 5.455, 0.0], ["Ti", 2.431, 5.455, 0.0], ["Ti", 0.77, 9.096, 0.006], ["Al", -4.138, 9.096, 0.021], ["Al", -0.045, 4.368, 0.875], ["Al", 1.624, 0.716, 0.885], ["Ti", 3.223, 8.013, 0.905], ["Al", -1.691, 7.985, 0.909], ["Ti", 6.542, 0.716, 0.917], ["Ti", 4.88, 4.341, 0.932], ["Al", 0.743, 6.898, 1.785], ["Al", 2.423, 3.251, 1.785], ["Al", -0.9, 10.526, 1.789], ["Ti", 7.35, 3.25, 1.803], ["Ti", 4.034, 10.532, 1.847], ["Ti", 5.661, 6.915, 1.873], ["Ti", -0.042, 2.162, 2.635], ["Al", 3.196, 5.809, 2.673], ["Ti", -3.338, 9.464, 2.685], ["Al", 4.88, 2.15, 2.702], ["Al", 1.558, 9.427, 2.708], ["Ti", -1.712, 5.785, 2.735], ["Al", 5.679, 4.667, 3.558], ["Ti", 0.753, 4.684, 3.6], ["Ti", 2.382, 1.058, 3.635], ["Al", 7.354, 1.061, 3.647], ["Al", 4.027, 8.403, 3.663], ["Ti", -0.933, 8.329, 3.669], ["Ti", -0.096, 10.856, 4.425], ["Ti", 3.248, 3.633, 4.454], ["Ti", 1.514, 7.237, 4.47], ["Al", 8.158, 3.542, 4.501], ["Al", 6.445, 7.315, 4.514], ["Al", 9.783, -0.012, 4.576], ["Ti", 4.055, 6.176, 5.281], ["Al", 0.732, 2.572, 5.33], ["Ti", 2.32, 9.789, 5.446], ["Al", -0.834, 6.129, 5.448], ["Al", -2.568, 9.811, 5.483], ["Ti", 5.683, 2.469, 5.494], ["Ti", 6.487, 5.003, 6.127], ["Al", 3.258, 1.419, 6.156], ["Al", 1.626, 5.023, 6.257], ["Al", -0.052, 8.68, 6.487], ["Ti", 8.108, 1.324, 6.513], ["Ti", 4.8, 8.929, 6.737], ["Al", 2.445, 7.533, 6.961], ["Ti", -2.524, 7.5, 7.086], ["Al", 5.533, 0.364, 7.123], ["Al", 4.07, 4.077, 7.147], ["Ti", 0.955, 0.673, 7.176], ["Ti", -0.858, 4.023, 7.212], ["Al", 4.903, 6.466, 7.841], ["Ti", 0.34, 6.317, 8.323], ["Ti", -2.155, 9.868, 8.339], ["Ti", 2.459, 9.801, 8.398], ["Ti", 6.436, 2.716, 8.45], ["Ti", 3.824, 1.997, 8.679], ["Al", 7.041, 5.312, 8.71], ["Al", 1.605, 3.66, 8.897], ["Al", -0.651, 2.066, 8.897], ["Al", 4.86, 10.493, 9.381], ["Al", 3.064, 7.159, 9.465], ["Al", -1.631, 7.37, 9.628], ["Al", 0.0, 10.754, 9.656], ["Ti", 4.277, 4.582, 10.013], ["Ti", 5.659, 8.017, 10.016], ["Ti", 2.179, 0.947, 10.182], ["Ti", -0.764, 4.461, 10.292], ["Ti", 0.783, 8.278, 10.377], ["Ti", 7.353, 0.834, 10.443], ["Al", 1.612, 5.633, 11.045], ["Al", 4.931, 2.041, 11.145], ["Al", 3.26, 9.245, 11.174], ["Al", -1.712, 9.352, 11.231], ["Al", 6.565, 5.672, 11.259], ["Al", -0.049, 1.985, 11.402], ["Ti", 2.432, 3.16, 11.906], ["Ti", 4.045, 6.713, 12.023], ["Ti", -4.171, 10.329, 12.076], ["Ti", 7.359, 3.092, 12.083], ["Ti", -0.801, 6.72, 12.131], ["Ti", 0.853, 10.333, 12.237], ["Al", 4.893, 4.189, 12.897], ["Al", 3.274, 0.59, 12.914], ["Al", -3.319, 7.807, 12.919], ["Al", 0.013, 4.177, 12.992], ["Al", 1.629, 7.787, 13.009], ["Al", 8.227, 0.541, 13.068], ["Ti", 5.757, 1.651, 13.84], ["Ti", -0.869, 8.91, 13.86], ["Ti", 2.456, 5.258, 13.863], ["Ti", 7.377, 5.262, 13.878], ["Ti", 4.048, 8.882, 13.899], ["Ti", 0.871, 1.64, 13.925], ["Al", 3.298, 2.736, 14.711], ["Al", 4.915, 6.352, 14.736], ["Al", -3.303, 9.982, 14.749], ["Al", 8.231, 2.714, 14.77], ["Al", 0.015, 6.355, 14.778], ["Al", 1.627, 9.974, 14.827], ["Ti", 4.117, 0.184, 15.596], ["Ti", 5.739, 3.819, 15.604], ["Ti", -2.453, 7.431, 15.628], ["Ti", 0.857, 3.807, 15.691], ["Ti", 2.494, 7.419, 15.715], ["Ti", 9.084, 0.145, 15.723]], "upper_crystal": {"fills_the_heights_above_A": 16.107, "vectors_A": [[-1.6207, -3.6366, 0.0], [3.294, -3.6366, 0.0], [0.0094, 2.1721, 1.7888]], "atoms_A": [["Ti", 7.385, 7.437, 15.66], ["Al", 9.847, 8.523, 16.554]]}}, "notes_on_the_results": {"doubts": ["On the relaxation's coarser mesh, r²SCAN's energy is 4% higher.", "In r²SCAN another form, within 0.01 J/m² of this one, resists 9% more.", "Moments lower the cell by 0.59 eV in r²SCAN (with up to 0.9 μB). Not every method gains by them, so they may be a functional's error. The energy takes that state, unrelaxed, but the structure and the resistance are those of the higher state without spin.", "In r²SCAN, for the cell, the program warned of unfinished search."]}, "run_times": ["r²SCAN relaxation of the bulk, in our DFT code (2 atoms): 8 s on one H100.", "r²SCAN relaxation of the two strained crystals, in our DFT code (2 atoms): 20 s on one H100.", "search for the boundary's low forms, on the learned potentials NEP89, PET-MAD-XS and PET-MAD, 5 runs: 5,454 to 5,480 s each on 32 vCPUs (AMD EPYC).", "anneals by molecular dynamics, and relaxations with a learned potential, and not DFT, 3 runs (194 to 218 atoms): 386 to 516 s each on one shared H100.", "r²SCAN relaxation of a form of the boundary, in our DFT code, 18 runs (194 to 218 atoms): 156 to 576 s each on 16 vCPUs (AMD EPYC, AMD EPYC 9755, Intel Xeon, Intel Xeon 6975P-C).", "r²SCAN single points of the grains' perfect crystals, in our DFT code, 2 runs (2 atoms): 9 to 17 s each on one H100.", "r²SCAN single point of the bicrystal, in our DFT code, 2 runs (206 atoms): 726 to 1,181 s each on one H100.", "PBEsol relaxation of the bulk, in our DFT code (2 atoms): 12 s on one H100.", "PBEsol single point of the bicrystal, in our DFT code (206 atoms): 29 s on one H100.", "PBEsol single points of the grains' perfect crystals, in our DFT code (2 atoms): 12 s on one H100.", "RPBE relaxation of the bulk, in our DFT code (2 atoms): 11 s on one H100.", "RPBE single point of the bicrystal, in our DFT code (206 atoms): 41 s on one H100.", "RPBE single points of the grains' perfect crystals, in our DFT code (2 atoms): 12 s on one H100.", "r²SCAN transmission in our DFT code, 2 runs (313 atoms): 153 to 158 s each on one H100.", "PBEsol transmission in our DFT code (313 atoms): 142 s on one H100.", "LAK transmission in our DFT code (313 atoms): 267 s on one H100."]}